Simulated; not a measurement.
{"formula": "MgO", "space_group": "Fm-3m", "property": "point defect", "of": {"defect": "interstitial Cu"}, "method": {"name": "HSE06 supercell at one k-point, with the atoms relaxed from where r²SCAN left them after a search in PBEsol, and corrected for its size, with r²SCAN's changes of energy in a larger supercell of 160 atoms", "program": "VASP 6.6.1, with our DFT code for the band gap and the permittivities, and pydefect 0.10.1 for the correction", "known_error": "Twelve levels of V to Ni in five semiconductors, none an oxide or halide, lay 0.2 eV too near the valence band on average and up to 0.75; those tests had no larger supercell and no relaxation in the hybrid. This method failed a later check on impurities of many sorts, though it would have passed without the cases in Ge. It missed 11 of 52 measured levels, and we allowed at most a fifth. With each missed one put at a band edge, it was off by 17% of the gap on average, and a guess of mid-gap by 24%. That leaves out 54 more, which it hadn't settled or hadn't been run for. Of the 33 in hosts other than Ge it missed 2, and was off by 9%, against that guess's 24%."}, "notes": ["Charges from +3 to −1 were calculated, in a supercell of 78 atoms whose images lie 9.9 Å apart. There, at one mean-value k-point, away from Γ, VASP relaxed nine defect structures with PBEsol, and then, with r²SCAN, the best at each charge that the defect held. A relaxation stops, often at its first step in the second functional, once it is predicted to gain under 4 meV more in the first or 8 meV in the second, and that gain is counted. One that runs out of steps may have up to 50 meV left. The size correction (after Kumagai and Oba) uses a static permittivity of 9.8.", "Where Cu has a partly filled d or f shell, its levels are less sure, since its starting structures and spins come from semilocal functionals, and a hybrid too can misplace such a shell.", "Each charge's spin was chosen at a k-point that splits degenerate levels, and in PBEsol unless another came close there, so a higher one may be the true one. Only its likeliest places were calculated, so a lower one may have been missed. Only the nearest neighbours are listed, so longer bonds may be left out.", "The remaining notes are on the crystal's structure and ground state.", "The gap in r²SCAN is typically 20 to 30% too narrow, by our tests."], "caution": "Some of these results are doubtful; see the notes after them.", "values": {"host_band_gap_eV": 6.54, "stable_charges": [2, 1, 0], "further_charges_may_be_stable": true, "transition_levels": [{"charges": "+2/+1", "above_valence_band_eV": 1.0, "below_conduction_band_eV": 5.54}, {"charges": "+1/0", "above_valence_band_eV": null, "below_conduction_band_eV": null}], "capture_of_a_carrier": {"charge_before": 2, "captures": "electron", "zero_phonon_line_eV": 5.54, "relaxation_energy_eV": 1.36, "mean_phonon_energy_meV": 75, "huang_rhys_factor": null, "classical_barrier_to_nonradiative_capture_eV": 3.22, "emission_peak_if_radiative_eV": 4.18, "emission_width_at_300_K_eV": 0.8}}, "structure": {"cell": {"a": 4.204}, "sites": [["Mg", "4a", 0, 0, 0], ["O", "4b", 0.5, 0.5, 0.5]], "relaxed_in": "r²SCAN", "starting_structure": "a measured one from the Crystallography Open Database"}, "ground_state": {"method": "r²SCAN", "program": "our DFT code", "energy_above_hull_meV_per_atom": 0, "magnetic_order": "none"}, "notes_on_the_results": {"notes": ["VASP then relaxed the perfect cell and six of the defect's structures in HSE06, on the same lattice. The perfect cell's atoms hardly moved. The valence-band top is the perfect cell's highest level, moved by r²SCAN's step from its k-point to the true top, and the gap of 6.5 eV is HSE06's by our DFT code.", "With r²SCAN, VASP also relaxed the states that are stable or nearly so in a larger supercell, of 160 atoms whose images lie 12.6 Å apart, and corrected them likewise. That changed their energies by −0.21 eV at +2, −0.07 eV at +1 and −0.07 eV at 0. HSE06 wasn't run in that cell, and its energies at those charges are given the same changes. A still larger cell might move a level by up to as much again, either way.", "Not every state passed its checks in the larger supercell: at a charge of +3, a carrier that was held in the first cell didn't stay localised there. So that cell gives no settled energy at a charge of +3. Any figure for that charge is only rough, and takes its change from the nearest states that passed, as −0.21 eV at +3.", "As the Fermi level rises through the gap, the defect's charge goes from +2 to +1, then 0. (+2/+1) lies 1.00 eV above the valence-band top and 5.54 eV below the conduction-band bottom. (+1/0) isn't settled: at a charge of 0, the study in r²SCAN, with self-interaction taken out, traps its electron, and the hybrid binds it less than that study does, and by under 0.6 eV if at all, starting from a structure from that study. It isn't known whether the defect can turn negative.", "At a charge of +1, it has 4 O at 1.95 Å and 4 Mg at 2.18 Å. At a charge of +2, with one unpaired electron and 62% of the atoms' spin on one Cu, it has 4 O at 1.78 to 2.02 Å.", "The defect's own relaxation in HSE06 gained 0.09 eV at +3, 0.11 eV at +2, 0.00 eV at +1 and 0.01 eV at −1. With self-interaction taken out, the study in r²SCAN traps an electron 1.06 eV from the conduction-band bottom, at a charge of 0. Methods can differ by half an eV or more on such a carrier, even on one structure.", "At a charge of +2 the defect can capture an electron from the conduction-band bottom, which frees 5.54 eV. The atoms then move, by 4.7 amu^½ Å in mass-weighted distance, and give 1.36 eV to phonons, so the emission peaks at 4.18 eV. Of that relaxation, 0.55 eV is the correction for the cell's size, mostly for the ions' polarisation beyond it. The motion and its forces are only those within the cell. By the forces that set off that motion, the phonons' mean energy is 75 meV, and so the Huang–Rhys factor is 18. That makes the band 0.75 eV wide at half its height in the cold, and 0.80 eV at 300 K. The two states' parabolas cross 3.2 eV up, which is the classical barrier to capture without light. Any error in HSE06's gap passes into these energies. Stiff modes rule the phonons' mean energy, and far softer ones the atoms' motion, so that Huang–Rhys factor can't be trusted. This isn't the light of a transition within Cu's own d or f shells, which wasn't calculated. In our one test, HSE06 put the emission of C in GaN 0.6 eV too low.", "These further numbers aren't settled. A state at a charge of 0 isn't counted, since a carrier is bound less than in r²SCAN with its self-interaction taken out. If it is counted, then by HSE06's own states, at +3, +2, +1, 0 and −1, (+1/0) lies 0.20 eV below the conduction-band bottom.", "No starting structure put a second electron into the first one's distortion, so a state with two may lie lower than any here, which would deepen its level or add one.", "HSE06 often makes so wide a gap too narrow, by a few tenths of an eV or, in the widest, by over 2 eV, so levels may lie further from one edge or both than is given, and one just inside the true gap may be missed.", "The remaining notes are on the crystal's structure and ground state.", "Learned potentials relaxed some other structures of this formula and put them higher, and DFT didn't calculate them, so one may still be lower."]}, "run_times": {"this_property": ["Our DFT code, r²SCAN single point (2 atoms, 8×8×8 k-mesh): 4 s on 4 vCPUs (Intel Xeon).", "Our DFT code, HSE06 single point (2 atoms, 7×7×7 k-mesh): 2 s on 16 vCPUs (Intel Xeon).", "Our DFT code, r²SCAN single point with band energies (2 atoms, 10×10×10 k-mesh, bands at 4 k-points): 6 s on 4 vCPUs (Intel Xeon).", "Our DFT code, r²SCAN DFPT Γ-point phonons, permittivity and Born charges with their ground state (2 atoms, 8×8×8 k-mesh, further k-points of its own for the field's response): 7 s on 4 vCPUs (Intel Xeon).", "pydefect, finite-size charge corrections, 26 runs: 1 to 3 s each on 4 vCPUs, summing to 56 s.", "Its runs, timed or not, include those on the perfect crystal, and the semilocal search for the defect's structures."]}}